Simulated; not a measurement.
{"formula": "NbRh6Ga5", "space_group": "Immm", "property": "relaxed structure and formation energy", "method": {"name": "r²SCAN", "program": "dft", "known_error": "On alloys and other crystals with few anions or none in our tests, it missed measured formation enthalpies by 0.05 eV per atom and volumes by 1.5% on average. Its competing phases and elements may have used any of our builds. Put on one zero, their energies agreed within 0.13 meV per atom in nine of ten, but about one magnetic run in fifty ended in another state."}, "notes": ["A learned potential took the relaxation's first steps, and DFT finished it. No distortion of lower symmetry was looked for, except any that an order of spins or orbitals brings, so the crystal may be unstable against one.", "The hull is built from a list of measured and predicted phases of these elements, in the same method. Most of those were relaxed by a learned potential and then loosely by DFT, which in a few left the potential's cell as it was.", "In our tests the cohesive energies of 22 transition metals missed by 0.4 eV per atom on average, and a compound carries its elements' errors in proportion.", "The states at the Fermi level are averaged over about 0.1 eV.", "A label such as Rh1 counts that element's sites, in the structure's order.", "The formation energy is relative to bcc Nb, fcc Rh and α-Ga.", "Our list of phases has no other structure of this formula, so none was compared."], "values": {"formation_energy_eV_per_atom": -0.684, "energy_above_hull_meV_per_atom": 30, "cohesive_energy_eV_per_atom": 5.12, "band_gap_eV": 0.0, "states_at_fermi_level_per_eV_per_atom": 0.34, "unenhanced_sommerfeld_coefficient_mJ_per_K2_per_mol_of_atoms": 0.81, "density_g_per_cm3": 10.46, "volume_Å3_per_atom": 14.01, "magnetic_order": "none", "dimensions_of_bonding": 3, "is_polar": false, "nearest_neighbours_Å": {"Rh–Ga": 2.6, "Nb–Rh": 2.65}, "neighbours": {"Nb": "8 Rh (4 at 2.65 and 4 at 2.69 Å) and 4 Ga at 2.89 Å", "Rh1": "6 Ga (4 at 2.60 and 2 at 2.65 Å), 2 Nb at 2.69 Å and 5 Rh (4 at 2.94 and 1 at 3.12 Å)", "Rh2": "7 Ga (1 at 2.61, 4 at 2.64 and 2 at 2.65 Å), 1 Nb at 2.65 Å and 4 Rh (2 at 2.89 and 2 at 2.94 Å)", "Ga1": "8 Rh (4 at 2.60 and 4 at 2.64 Å) and 4 Ga at 2.94 Å", "Ga2": "8 Rh (2 at 2.60, 2 at 2.61 and 4 at 2.64 Å) and 4 Ga (2 at 2.94 and 2 at 2.95 Å)", "Ga3": "8 Rh (2 at 2.64 and 6 at 2.65 Å), 2 Nb at 2.89 Å and 2 Ga at 2.95 Å"}, "lowest_mixture_of_other_formulas": [{"formula": "RhGa", "space_group": "Pm-3m", "share_of_atoms": 0.667, "formation_energy_eV_per_atom": -0.727, "structure_is_from": "the Materials Project"}, {"formula": "Rh2NbGa", "space_group": "I4/mmm", "share_of_atoms": 0.333, "formation_energy_eV_per_atom": -0.687, "structure_is_from": "Alexandria"}], "energy_above_that_mixture_meV_per_atom": 30}, "structure": {"cell": {"a": 4.154, "b": 6.55, "c": 12.355}, "sites": [["Nb", "2a", 0, 0, 0], ["Rh", "4h", 0, 0.2382, 0.5], ["Rh", "8l", 0, 0.2509, 0.1684], ["Ga", "2d", 0.5, 0, 0.5], ["Ga", "4i", 0, 0, 0.3321], ["Ga", "4j", 0.5, 0, 0.1631]], "relaxed_in": "r²SCAN", "before_relaxation": {"source": "a calculated one from the Alexandria database", "space_group": "Immm", "cell": {"a": 4.201, "b": 6.617, "c": 12.474}, "sites": [["Nb", "2a", 0, 0, 0], ["Rh", "4h", 0, 0.2365, 0.5], ["Rh", "8l", 0, 0.2511, 0.1686], ["Ga", "2d", 0.5, 0, 0.5], ["Ga", "4i", 0, 0, 0.3314], ["Ga", "4j", 0.5, 0, 0.1622]]}}, "notes_on_the_results": {"notes": ["No lower state came from starting with parallel spins."]}, "run_times": {"relaxation_and_ground_state": ["The learned potential PET-MAD, first guess at the structure, which DFT may not use (12 atoms): 14 s on 4 vCPUs (AMD EPYC).", "r²SCAN single point, 5 runs (12 atoms): from 10 s (192 k-points, light settings) to 23 s (480 k-points) on 4 vCPUs (AMD EPYC), summing to 88 s.", "r²SCAN relaxation (12 atoms, 243 k-points, 5 steps): 12 s on 16 vCPUs (AMD EPYC).", "r²SCAN single point with band energies (12 atoms, 300 k-points, bands at 210 k-points): 13 s on 16 vCPUs (AMD EPYC).", "Together these used 13 vCPU-minutes."]}}